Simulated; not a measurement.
{"formula": "NaMnCl3", "space_group": "R-3", "property": "electronic permittivity and Born charges", "method": {"name": "HSE06 perturbation theory, with the ions held, on the structure from r²SCAN+U (U = 1.7 eV on Mn), in its magnetic order", "program": "dft", "known_error": "In our tests of HSE06 on 15 magnetic insulators, beside four in which it gave no value or didn't finish, the electronic permittivity was typically 6% from the measured one, and no crystal's mean error was much over 10%, except in two compounds of Eu, whose values were 20 and 51% too high."}, "notes": ["The indices and the reflectance, at normal incidence, hold well below the gap and above the vibrations, and the polarisability is by Clausius and Mossotti's relation. A single permittivity is a mean over directions, and the single index and the reflectance follow from the mean electronic permittivity. The principal indices are listed lowest first, and the birefringence is their spread.", "Tensors have x along a and y in the plane of a and b, and a Born tensor is that of the atom at its site's listed position, with a row for each direction of the field.", "The structure's stability wasn't tested in HSE06.", "The remaining notes are on the crystal's structure and ground state.", "In our tests on five chlorides and bromides, the gap in r²SCAN with a U was up to 1.5 eV too narrow.", "r²SCAN+U can choose the wrong magnetic order, or give one to a crystal that really has none."], "caution": "The crystal's structure or ground state is in some doubt; see the notes after the results.", "values": {"electronic_permittivity": 2.79, "refractive_index": 1.67, "principal_refractive_indices": [1.646, 1.684, 1.684], "birefringence": 0.038, "reflectance_below_the_gap": 0.063, "electronic_polarisability_Å3_per_formula_unit": 10.5, "electronic_permittivity_tensor": [[2.84, 0, 0], [0, 2.84, 0], [0, 0, 2.71]], "born_charges_e": [{"site": "Na", "mean": 1.19, "tensor": [[1.12, 0.04, 0], [-0.04, 1.12, 0], [0, 0, 1.32]]}, {"site": "Mn", "mean": 2.26, "tensor": [[2.44, -0.02, 0], [0.02, 2.44, 0], [0, 0, 1.9]]}, {"site": "Cl", "mean": -1.15, "tensor": [[-1.32, -0.24, 0.2], [-0.24, -1.05, -0.18], [0.22, -0.2, -1.07]]}]}, "structure": {"cell": {"a": 6.601, "c": 18.607}, "sites": [["Na", "6c", 0, 0, 0.1471], ["Mn", "6c", 0, 0, 0.3405], ["Cl", "18f", 0.0111, 0.3707, 0.9222]], "relaxed_in": "r²SCAN+U (U = 1.7 eV on Mn)", "starting_structure": "a measured one from the Crystallography Open Database"}, "ground_state": {"method": "r²SCAN+U", "program": "dft", "energy_above_hull_meV_per_atom": 5, "magnetic_order": "antiferromagnetic", "kind_of_order_is_decided_in_this_method": false}, "notes_on_the_results": {"notes": ["The remaining notes are on the crystal's structure and ground state.", "The magnetic order is undecided, since the lowest states are too close to rank with confidence."]}, "run_times": {"this_property": ["HSE06 single point (20 atoms, 16 k-points, spin-polarised): 29 s on 16 vCPUs (AMD EPYC).", "HSE06 DFPT permittivity and Born charges with their ground state (20 atoms, 16 k-points, further k-points of its own for the field's response, spin-polarised): 3.1 min on 32 vCPUs (Intel Xeon).", "Together these used 1.8 vCPU-hours."]}}